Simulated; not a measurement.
{"formula": "WCo10B3", "space_group": "Fm-3m", "property": "magnetic ground state among collinear orders", "method": {"name": "r²SCAN", "program": "dft", "known_error": "On metals of V to Ni other than oxides and halides in our tests, it told rightly whether a magnet has a net moment or is an antiferromagnet in 82 of 96, made strong magnets' net moments 14% too large on average, and gave moments to 13 of 22 that have no magnetic order. Its competing phases and elements may have used any of our builds. Put on one zero, their energies agreed within 0.13 meV per atom in nine of ten, but about one magnetic run in fifty ended in another state."}, "notes": ["The moments are spins alone, and a site's is that within a sphere whose radius is about 0.4 of its atom's shortest bond.", "A label such as Co1 counts that element's sites, in the structure's order.", "The values with spin–orbit coupling rest on a further run, with no atom moved and the spins started along c. All the others leave it out.", "Moments that are too large can reverse the polarisation's sign, as they do in iron.", "r²SCAN puts the magnetic metals Cr, Fe and Co too low in energy beside many of their compounds, so one that has been made can seem unstable, most of all where that element is among its competing phases.", "In our tests r²SCAN made most magnetic metals' net moments too large, a few by over half. A weak moment can be several times too large, and even a large one may not be real."], "caution": "Some of these results are doubtful; see the notes after them.", "values": {"magnetic_order": "ferromagnetic", "kind_of_order_is_decided_in_this_method": true, "net_moment_μB_per_formula_unit": 10.85, "magnetisation_T": 0.91, "site_moments_μB": {"W": -0.12, "Co1": 0.54, "Co2": 1.62, "B": -0.08}, "spin_polarisation_at_fermi_level_percent": -48, "with_spin_orbit": {"sizes_of_spin_moments_μB": {"Co": {"from": 0.55, "to": 1.62}}, "net_spin_moment_μB_per_formula_unit": 10.91}, "without_it_on_the_same_k_points": {"sizes_of_spin_moments_μB": {"Co": {"from": 0.55, "to": 1.62}}, "net_spin_moment_μB_per_formula_unit": 10.93}, "list_of_orders": [{"order": "parallel spins", "energy_meV_per_magnetic_atom": 0}, {"order": "spins opposed in none of the Co2–Co2 pairs at 2.33 Å, 1/3 of the Co1–Co1 pairs at 2.44 Å and 1/3 of the Co2–Co2 pairs at 2.50 Å", "energy_meV_per_magnetic_atom": 45}, {"order": "spins opposed in none of the Co2–Co2 pairs at 2.33 Å, half of the Co1–Co1 pairs at 2.44 Å and half of the Co2–Co2 pairs at 2.50 Å", "energy_meV_per_magnetic_atom": 72}, {"order": "spins opposed in all of the Co2–Co2 pairs at 2.33 Å, 1/3 of the Co1–Co1 pairs at 2.44 Å and 1/3 of the Co2–Co2 pairs at 2.50 Å", "energy_meV_per_magnetic_atom": 136}]}, "structure": {"cell": {"a": 10.36}, "sites": [["W", "8c", 0.25, 0.25, 0.25], ["Co", "32f", 0.3823, 0.3823, 0.3823], ["Co", "48h", 0, 0.1707, 0.1707], ["B", "24e", 0.2741, 0, 0]], "relaxed_in": "r²SCAN", "starting_structure": "a calculated one from the Alexandria database"}, "ground_state": {"method": "r²SCAN", "program": "dft", "energy_above_hull_meV_per_atom": 57}, "notes_on_the_results": {"notes": ["By their coarse meshes of k-points, the list's energies can be several meV off.", "The polarisation is averaged over about 0.1 eV, and is negative since it favours the minority spin.", "This is the lowest state found from 11 collinear starts. The list's distances and energies, per Co, are from rougher runs with fewer k-points, on the structure relaxed from parallel spins. With the two compared states relaxed and with the full k-points, the best other state lies 42 meV per Co higher. The list leaves out further states, from +76 up."]}}